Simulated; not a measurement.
{"formula": "U2VS6", "space_group": "P2_1/c", "property": "band gap", "method": {"name": "HSE06, without phonons or spin–orbit coupling", "program": "dft", "known_error": "We have no test on such magnets, and in our tests on four magnetic dioxides of actinides HSE06 missed the measured gap by 0.3 eV on average."}, "notes": ["The least direct gap is taken within one spin.", "HSE06 can open a false gap in a magnetic chalcogenide, pnictide or intermetallic compound of V, Cr, Fe, Co or Ni that is really a metal, or make a real gap far too wide: in one of our tests three times the measured one.", "HSE06 with spin–orbit coupling isn't set up here for magnets.", "Spin–orbit coupling, which is left out, splits a partly filled f shell, and may change this gap markedly.", "Coordinates of k are in the reciprocal axes of the conventional cell.", "The remaining notes are on the crystal's structure and ground state.", "A partly filled 5f shell has several states in r²SCAN, and a calculation can end in one that is up to 0.1 eV per atom above the lowest, with another gap and another ranking of the magnetic orders.", "The ground state's moments on uranium are the spins alone, without the orbital moments that spin–orbit coupling brings. The real moments on uranium, and their order, may be quite different, or they may vanish.", "r²SCAN puts the filled 5f levels of uranium too high and the empty ones too low, which can close a gap, and then makes its magnetic order unreliable.", "Without a U, r²SCAN can turn an insulating sulfide or selenide with moments into a metal, as r²SCAN did GaV₄S₈ in our tests, though most such metals had no gap in HSE06 either.", "r²SCAN can give a metal moments that are too large, or that the real one lacks, and can choose the wrong order."], "structure": {"cell": {"a": 6.067, "b": 6.977, "c": 10.497, "beta": 123.98}, "sites": [["U", "4e", 0.306, 0.1197, 0.7565], ["V", "2a", 0, 0, 0], ["S", "4e", 0.1178, 0.0359, 0.2548], ["S", "4e", 0.2124, 0.6931, 0.0608], ["S", "4e", 0.3906, 0.1743, 0.0594]], "relaxed_in": "r²SCAN", "starting_structure": "a calculated one from the Alexandria database"}, "values": {"band_gap_eV": 0.17, "gap_type": "indirect", "valence_top_at": "Γ", "conduction_bottom_at": "zone-boundary point k = (0.5, 0, 0)", "least_direct_gap_eV": 0.51, "least_direct_gap_at": "Γ", "band_gap_with_spin_orbit_eV": null}, "ground_state": {"method": "r²SCAN", "program": "dft", "energy_above_hull_meV_per_atom": 48, "band_gap_eV": 0.0, "band_gap_with_spin_orbit_eV": 0.0, "magnetic_order": "ferromagnetic"}, "notes_on_the_results": {"notes": ["Both edges belong to the majority spin.", "The remaining notes are on the crystal's structure and ground state.", "Spin–orbit coupling takes the ground state's density of states at the Fermi level from 0.48 to 0.61 per eV per atom."]}, "run_times": {"this_property": ["HSE06 single point with band energies, 3 runs (18 atoms, 54 k-points, spin-polarised): from 33 min (bands at 5 k-points) to 64 min (bands at 15 k-points) on 32 vCPUs, summing to 2.3 h.", "PBEsol+U single point, 6 runs (18 atoms, 8 k-points, spin-polarised): 16 s to 11 min each on 4 vCPUs, summing to 15 min.", "PBEsol+U search for the lowest filling of the orbitals (18 atoms, 8 k-points, spin-polarised, light settings): 3.1 min on 4 vCPUs (AMD EPYC).", "Together these used 75 vCPU-hours."]}}